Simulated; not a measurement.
{"formula": "Ti4IrGa", "space_group": "C2/m", "property": "orbital make-up of the electronic states", "method": {"name": "r²SCAN, with Löwdin's projections of the states", "program": "our DFT code", "known_error": "In our tests on 61 crystals, our DFT code and VASP agreed within 0.05 eV on a centre and 1 point on a share nine times in ten, but another choice of orbitals often changes a share by 10 to 60% of itself, and typically moves a centre by 0.1 eV, or by 0.3 for an early metal's d and 0.7 for a metal's p."}, "notes": ["Our DFT code projects the states on free atoms' orbitals, made orthogonal by Löwdin's method, and our own script averages over energy, so counts and shares are approximate.", "A shell's centre is the mean energy of the middle 80% of its filled states, over all its element's atoms, and its marks are the means around their 10% and 90% points. Its count includes its share of the bonds, so a formally empty shell has one too.", "Energies are from the Fermi level, and states are counted down to −12 eV, or −17 for Ti 3d, Ga 4s and Ga 4p. A shell may have gaps between its marks, so its centre is a mean and needn't be a level. Weight in a distant band can pull a mark far out, and the centre too.", "Densities of states are of both spins, and are converged to about 5%, except beside narrow peaks and in dips. Those at the Fermi level are averaged over about 0.1 eV, so beside a steep edge they take in its tail.", "The rest of the states lies in shells that aren't named, such as most elements' outer s, or in no orbital, as between the atoms. Most metals' empty p shells aren't projected on, so their neighbours' counts and shares take in part of that weight.", "These states are calculated without spin–orbit coupling, which would split Ir 5d."], "structure": {"cell": {"a": 10.286, "b": 3.094, "c": 6.23, "beta": 107.56}, "sites": [["Ti", "4i", 0.3362, 0, 0.6735], ["Ti", "4i", 0.3388, 0, 0.1632], ["Ir", "2a", 0, 0, 0], ["Ga", "2c", 0, 0, 0.5]], "relaxed_in": "r²SCAN", "starting_structure": "a calculated one from the Alexandria database"}, "values": {"filled_shells": {"Ti 3d": {"electrons_per_atom": 2.9, "centre_eV": -1.61, "lower_mark_eV": -4.2, "upper_mark_eV": -0.4}, "Ir 5d": {"electrons_per_atom": 7.9, "centre_eV": -3.65, "lower_mark_eV": -4.7, "upper_mark_eV": -2.0}, "Ga 4s": {"electrons_per_atom": 1.2, "centre_eV": -7.03, "lower_mark_eV": -8.7, "upper_mark_eV": -3.0}, "Ga 4p": {"electrons_per_atom": 2.7, "centre_eV": -2.91, "lower_mark_eV": -5.9, "upper_mark_eV": -0.6}}, "states_at_the_fermi_level_per_eV_per_atom": 0.65, "mean_states_per_eV_per_atom_in_ranges_from_the_fermi_level": {"−1.5 to 0 eV": 1.01, "−0.3 to 0 eV": 0.6, "0 to 0.3 eV": 0.54, "0 to 1.5 eV": 1.17}, "shares_at_the_fermi_level_percent": {"Ti 3d": 71, "Ir 5d": 10, "Ga 4p": 7, "Ga 4s": 1, "the rest": 12}, "states_at_the_fermi_level_per_eV_per_atom_of_its_element": {"Ti 3d": 0.69, "Ir 5d": 0.37, "Ga 4s": 0.047, "Ga 4p": 0.27}}, "ground_state": {"method": "r²SCAN", "program": "our DFT code", "energy_above_hull_meV_per_atom": 64, "magnetic_order": "none"}, "notes_on_the_results": {"notes": ["Within 1.5 eV of the Fermi level the density of states, per eV and atom and averaged over about 0.1 eV, is highest (2.03) at −0.80 eV. It stays above half of that from −1.13 to −0.58 eV. Within 1.5 eV of the Fermi level it is lowest (0.41) at +0.30 eV."]}, "run_times": {"this_property": ["Our DFT code, r²SCAN single point with density of states (6 atoms, 864 k-points, 5,324-point k-mesh for the density of states): 33 s on 16 vCPUs (AMD EPYC)."]}}